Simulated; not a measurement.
{"formula": "FeOSe", "space_group": "P2_1/c", "property": "band gap", "method": {"name": "HSE06, without phonons or spin–orbit coupling", "program": "dft", "known_error": "In our tests on 44 magnetic insulators of 3d metals, HSE06 missed the measured gap, mostly an edge of absorption, by 0.7 eV on average, and was usually too wide."}, "notes": ["HSE06's band edges were sought on its k-mesh, at points where the ground state's bands lie at or near their edges, and where its own levels pointed to a narrower gap. So a place that symmetry doesn't fix is usually taken from those bands, and is only rough.", "HSE06 can hold up moments and open a false gap in a compound that is really a metal, as many with one d electron or a mixed valence are.", "Coordinates of k are in the reciprocal axes of the conventional cell.", "The remaining notes are on the crystal's structure and ground state.", "r²SCAN can choose the wrong magnetic order, or give one to a crystal that really has none."], "structure": {"cell": {"a": 5.741, "b": 5.471, "c": 5.617, "beta": 104.6}, "sites": [["Fe", "4e", 0.206, 0.0194, 0.2331], ["O", "4e", 0.1501, 0.1094, 0.8492], ["Se", "4e", 0.3221, 0.5995, 0.1756]], "relaxed_in": "r²SCAN", "starting_structure": "a calculated one from the Alexandria database"}, "values": {"band_gap_eV": 1.17, "gap_type": "indirect", "valence_top_at": "near k = (0.33, 0, 0.33)", "conduction_bottom_at": "zone-boundary point k = (0.5, 0, −0.5)", "least_direct_gap_eV": 1.23, "least_direct_gap_at": "zone-boundary point k = (0.5, 0, −0.5)"}, "ground_state": {"method": "r²SCAN", "program": "dft", "energy_above_hull_meV_per_atom": 460, "band_gap_eV": 0.07, "magnetic_order": "antiferromagnetic"}, "run_times": {"this_property": ["HSE06 single point with band energies (12 atoms, 36 k-points, bands at 12 k-points, spin-polarised): 68 s on 16 vCPUs (AMD EPYC)."]}}